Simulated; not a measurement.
{"formula": "Zr2PtCu", "space_group": "Amm2", "property": "Bader charges", "method": {"name": "r²SCAN, with Bader's analysis of the density", "program": "our DFT code", "known_error": "In our tests on over 100 crystals, our DFT code's and VASP's mean charges of an element differed by 0.01 e in the median, and by about 0.3 e at most, in perchlorates, where our DFT code's match a calculation with all the electrons."}, "notes": ["Sites are numbered by element in the order of the structure's list, and are given only where an element's atoms differ by 0.05 e or more.", "A Bader charge is not an oxidation state: in a salt it's usually smaller, and in an alloy it also counts how the atoms share the space.", "Our own script averages the atoms' charges, and gives any maximum of the density on a bond between two like atoms of a non-metal or metalloid to those atoms.", "Electrons between the atoms, as in an electride, count as an atom's unless the density has a maximum there.", "The values leave out spin–orbit coupling."], "caution": "The crystal's structure or ground state is in some doubt; see the notes after the results.", "values": {"mean_charges_e": {"Zr": 1.6, "Pt": -2.03, "Cu": -1.16}, "charges_of_unlike_sites_e": {"Zr1": 1.56, "Zr2": 1.64}, "mean_basin_volumes_Å3": {"Zr": 14.7, "Pt": 25.4, "Cu": 18.9}}, "structure": {"cell": {"a": 4.216, "b": 3.417, "c": 10.241}, "sites": [["Zr", "2a", 0, 0, 0], ["Zr", "2b", 0.5, 0, 0.2843], ["Pt", "2a", 0, 0, 0.7228], ["Cu", "2b", 0.5, 0, 0.5575]], "relaxed_in": "r²SCAN", "starting_structure": "a calculated one from the Alexandria database"}, "ground_state": {"method": "r²SCAN", "program": "our DFT code", "energy_above_hull_meV_per_atom": 21, "magnetic_order": "ferromagnetic", "kind_of_order_is_decided_in_this_method": false}, "notes_on_the_results": {"notes": ["The remaining notes are on the crystal's structure and ground state.", "The crystal lies 21 meV per atom above another structure of this formula, one from Alexandria in space group P2_1/m.", "The magnetic order is undecided, since the lowest states are too close to rank with confidence. DFT often gives a metal weak moments that the real one lacks, so this one's may not be real."]}, "run_times": {"this_property": ["Our DFT code, r²SCAN single point with Bader charges (4 atoms, 3,000 k-points, spin-polarised): 45 s on 16 vCPUs (AMD EPYC)."]}}